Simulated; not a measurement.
{"formula": "CdS", "space_group": "R3m", "property": "Seebeck coefficient against doping and temperature", "of": {"carriers": "holes"}, "method": {"name": "Boltzmann equation at a constant relaxation time, on r²SCAN's bands with spin–orbit coupling and without rVV10", "program": "The DFT code and BoltzTraP2 26.3.1", "known_error": "In our only tests with gaps over 1 eV in r²SCAN, on three oxides and TiCoSb, whose gaps reach 2.2 eV, it fell short of all 14 measured coefficients, typically by a third. Our checks add no k-points between the lines that a note describes, so a value can occasionally be off by several times what they show, above all where many bands cross near an edge, as in a supercell."}, "notes": ["Each mass is that of one parabolic band with as many holes and the same conductivity or Seebeck coefficient.", "The values without an axis are for grains of all orientations side by side.", "While one sign of carrier conducts, the coefficient depends on how the relaxation time changes with energy, and not on its length. The second set of values has scattering in proportion to the density of states, which in doped crystals missed measurements by more, nearly always falling short, and sometimes had the wrong sign.", "Doping only moves the Fermi level in the static crystal's bands, which is crude at 10²¹ per cm³. Phonon drag and polarons are left out, and whether the crystal can be so doped or so heated isn't calculated.", "The remaining notes are on the crystal's structure and ground state.", "The gap in r²SCAN+rVV10 is typically 20 to 30% too narrow, by our tests."], "caution": "Some of these results are doubtful; see the notes after them.", "values": {"net_doping_per_cm3": [1e+18, 1e+19, 1e+20, 1e+21], "seebeck_coefficient_microvolt_per_K": {"300 K": [579, 383, 200, 64], "600 K": [682, 484, 289, 119], "900 K": [738, 540, 343, 161]}, "seebeck_coefficient_with_scattering_by_density_of_states_microvolt_per_K": {"300 K": [502, 308, 140, 40], "600 K": [616, 419, 230, 80], "900 K": [675, 479, 285, 114]}, "seebeck_coefficient_by_axis_microvolt_per_K": {"a": {"300 K": [577, 381, 199, 66], "600 K": [682, 484, 290, 120], "900 K": [739, 541, 344, 163]}, "c": {"300 K": [584, 387, 202, 59], "600 K": [680, 482, 288, 116], "900 K": [734, 536, 339, 157]}}, "conductivity_over_relaxation_time_1e18_per_ohm_m_s": {"300 K": [0.022, 0.22, 2.1, 20], "600 K": [0.021, 0.21, 2.1, 20], "900 K": [0.02, 0.2, 2.0, 19]}, "conductivity_over_relaxation_time_by_axis_1e18_per_ohm_m_s": {"a": {"300 K": [0.024, 0.24, 2.3, 22], "600 K": [0.023, 0.23, 2.3, 22], "900 K": [0.022, 0.22, 2.2, 21]}, "c": {"300 K": [0.018, 0.18, 1.8, 17], "600 K": [0.017, 0.17, 1.7, 16], "900 K": [0.016, 0.16, 1.6, 16]}}, "undoped_seebeck_coefficient_microvolt_per_K": {"900 K": -685}, "undoped_seebeck_coefficient_with_scattering_by_density_of_states_microvolt_per_K": {"900 K": -898}, "undoped_seebeck_coefficient_by_axis_microvolt_per_K": {"a": {"900 K": -657}, "c": {"900 K": -739}}, "undoped_conductivity_over_relaxation_time_1e18_per_ohm_m_s": {"900 K": 0.00026}, "undoped_conductivity_over_relaxation_time_by_axis_1e18_per_ohm_m_s": {"a": {"900 K": 0.00026}, "c": {"900 K": 0.00026}}, "undoped_carriers_of_each_sign_per_cm3": {"900 K": 1600000000000000.0}, "fermi_level_below_the_valence_band_top_eV": {"300 K": [-0.1, -0.04, 0.03, 0.18], "600 K": [-0.27, -0.15, -0.02, 0.16], "900 K": [-0.46, -0.28, -0.09, 0.14]}, "conductivity_mass_in_electron_masses": {"300 K": [1.3, 1.3, 1.3, 1.4], "600 K": [1.3, 1.3, 1.4, 1.4], "900 K": [1.4, 1.4, 1.4, 1.5]}, "seebeck_mass_in_electron_masses": {"300 K": [1.9, 2.0, 2.1, 2.2], "600 K": [2.1, 2.1, 2.2, 2.2], "900 K": [2.2, 2.2, 2.2, 2.3]}, "highest_power_factor_over_relaxation_time_1e10_W_per_m_K2_s": {"300 K": 10, "600 K": 29, "900 K": 51}, "doping_at_that_power_factor_per_cm3": {"300 K": 4e+20, "600 K": 8e+20, "900 K": 1e+21}, "seebeck_coefficient_at_that_power_factor_microvolt_per_K": {"300 K": 116, "600 K": 134, "900 K": 161}, "gap_of_these_bands_eV": 1.63}, "structure": {"cell": {"a": 4.142, "c": 50.553}, "sites": [["Cd", "3a", 0, 0, 0], ["Cd", "3a", 0, 0, 0.1333], ["Cd", "3a", 0, 0, 0.2666], ["Cd", "3a", 0, 0, 0.4], ["Cd", "3a", 0, 0, 0.5333], ["S", "3a", 0, 0, 0.0502], ["S", "3a", 0, 0, 0.1835], ["S", "3a", 0, 0, 0.3168], ["S", "3a", 0, 0, 0.4502], ["S", "3a", 0, 0, 0.5835]], "relaxed_in": "r²SCAN+rVV10", "starting_structure": "a calculated one from the Alexandria database"}, "ground_state": {"method": "r²SCAN+rVV10", "program": "dft", "energy_above_hull_meV_per_atom": 0, "magnetic_order": "none"}, "notes_on_the_results": {"notes": ["The bands have a gap of 1.63 eV, against a gap of 1.65 eV without spin–orbit coupling.", "The sums count the calculated bands' states within 1.2 eV of the band edges, with BoltzTraP2's limit on the Fermi function's argument (fd._FD_XMAX) set to 60. For the second set, our script finds the mean squared velocity at each energy in bins of 0.005 meV, on up to eight randomly shifted k-meshes.", "BoltzTraP2 interpolated the bands from 458 k-points that symmetry leaves distinct, and misses further points near the edges by about 1 meV. The crystal's lattice planes lie up to 16.9 Å apart, so each k-point near a band edge was put on a line of 16 across the zone, at right angles to those planes. As a check, the sums were repeated with lines of half as many, and with a Fourier series that is smoother from one line to the next, each time with other random shifts. That changes the given tables of Seebeck coefficients and conductivities by 5% or less, with a coefficient's size taken as at least 86 μV/K and at most 500.", "The undoped values hang on the gap, and the coefficient above all on the assumption that electrons and holes have the same relaxation time. At 900 K they hold only for a perfect crystal, since a real one's defects can outnumber so few carriers. At 300 and 600 K so few carriers cross the gap that they aren't given.", "The highest power factor is sought among the dopings of 10¹⁷ to 10²¹ per cm³ that give the coefficient the carriers' own sign, and leave the Fermi level within 0.5 eV of the gap. At 900 K it is still rising at one of those limits."]}, "run_times": {"this_property": ["r²SCAN single point, 2 runs (10 atoms): 10 s (49 k-points) and 20 s (196 k-points) on 4 vCPUs (AMD EPYC).", "r²SCAN single point with band energies, 2 runs (10 atoms, 49 k-points): 9 s (bands at 3 k-points) and 16 s (bands at 28 k-points) on 4 vCPUs (AMD EPYC).", "r²SCAN+SOC single point with band energies, 3 runs (10 atoms, 49 k-points): from 12 s (bands at 21 k-points) to 17 s (bands at 24 k-points) on 16 vCPUs, summing to 45 s.", "r²SCAN+SOC single point with band energies, 2 runs (10 atoms, 49 k-points, bands at 198 k-points): 68 s to 1.8 min each on 16 vCPUs (Intel Xeon).", "BoltzTraP2, band interpolation and Boltzmann transport, 3 runs (10 atoms, 28 bands): from 50 s (238 irreducible k-points) to 70 s (458 irreducible k-points) on 4 vCPUs (AMD EPYC), summing to 3.1 min.", "Together these used 75 vCPU-minutes."]}}